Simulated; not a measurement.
{"formula": "BaAu2InS4", "space_group": "I222", "property": "optical response and colour of a metal", "method": {"name": "r²SCAN+rVV10", "program": "dft", "known_error": "In our tests on 21 metals, its reflectance near 633 nm missed the measured one by 4 percentage points in the median, but by 19 to 28 in copper, TiN and AuAl₂, and in an earlier test by 38 in VN."}, "notes": ["The spectrum is that of independent particles, without local fields or spin–orbit coupling. The free electrons' damping isn't calculated, but taken as 0.1 eV. The transitions between bands are smeared by 0.1 eV, and their lifetimes, which would smooth peaks and dips, are left out.", "A reflectance is a flat surface's at normal incidence, and the colour is that of its mirror reflection in daylight. They and ε are means over polarisations. The film is free-standing and has that mean ε, and the sunlight is AM1.5G. The sphere is far smaller than the wavelength, and a value for a range is a mean over photon energy.", "r²SCAN+rVV10 puts the filled d bands of Au too high, so any transitions from them begin too low, in a true metal by some tenths of an eV.", "The lowest plasmon is taken as the first energy at which ε₁ rises through zero with an ε₂ under 2, or under 5 if that zero is sharp. The strongest peak of energy loss can lie far higher. Over 8 eV ε₁ often grazes zero, so the plasmon can be many eV wide, and another zero could have counted. Its energy hasn't been tested against measurement."], "values": {"unscreened_plasma_energy_of_free_electrons_eV": 2.1, "least_unscreened_plasma_energy_over_polarisations_eV": 1.92, "polarisation_of_plasmon_and_onset": "along b", "lowest_plasmon_eV": 13.81, "interband_onset_eV": null, "reflectance_percent": {"450 nm": 28, "550 nm": 20, "633 nm": 18, "650 nm": 18}, "permittivity_at_633_nm": {"ε1": 5.2, "ε2": 1.9}, "interband_ε2": {"0.5 eV": 6.1, "0.75 eV": 8.6, "1 eV": 6.8, "1.25 eV": 3.2, "1.5 eV": 2.6, "2 eV": 1.8, "3 eV": 4.2, "5 eV": 6.2}, "colour_CIELAB": {"L*": 52, "a*": 0, "b*": -12, "C*": 12}, "sunlight_absorbed_by_an_opaque_piece_percent": 76, "daylight_through_a_10_nm_film_percent": 79, "width_of_hyperbolic_range_eV": 0.0, "absorption_of_a_small_sphere_in_water_um2_per_um3": {"400 to 700 nm": 5.8, "700 to 1350 nm": 7.7}, "mean_interband_ε2_from_800_to_2500_nm": 5.6}, "structure": {"cell": {"a": 6.758, "b": 7.081, "c": 8.055}, "sites": [["Ba", "2a", 0, 0, 0], ["Au", "4j", 0, 0.5, 0.1771], ["In", "2c", 0, 0, 0.5], ["S", "8k", 0.2158, 0.1967, 0.322]], "relaxed_in": "r²SCAN+rVV10", "starting_structure": "a calculated one from the Alexandria database"}, "ground_state": {"method": "r²SCAN+rVV10", "program": "dft", "energy_above_hull_meV_per_atom": 57, "magnetic_order": "none"}, "notes_on_the_results": {"notes": ["The free electrons' plasma energy is 2.10 eV (2.1 along a, 2.3 along b and 1.9 along c). The plasmon is given for light polarised along b, where the crystal conducts best. That polarisation's ε₁ first rises through zero at 0.49 eV, but with an ε₂ of 11 that is too damped to count as a plasmon. The lowest zero that is sharp, or has little loss, is the plasmon at 13.81 eV.", "Up to 8 eV, the mean ε₂ of the transitions between bands has local peaks of 9.6 at 0.8 eV, 8.1 at 4.2 eV and 7.2 at 7.0 eV. For light polarised along b, the ε₂ of the transitions between bands is already over 1 at 0.3 eV, the lowest energy that is looked at, so no onset is given. A clear window, in which it stays under 1 just above the plasmon, is looked for only where the plasmon lies under 5 eV.", "At 633 nm, depending on the polarisation, it reflects 21% along a, 16% along b and 16% along c, a contrast of 5 points.", "Between 0.5 and 5 eV, a small sphere of it in water absorbs with its most prominent peak at 1.16 eV, where its cross-section for each volume is 9.9 μm² per μm³ and ε is −1.8 + 6.6i for the polarisation that absorbs most. By 5 eV that cross-section has risen further, to 37. The sphere's plasmon needs ε₁ near −3.5 and a small ε₂.", "From 7.02 eV to 8 eV, the highest that is looked at, ε₁ is negative for one polarisation and positive for another, and that is the widest of several such stretches. But to count as hyperbolic it has to be larger in size than ε₂ in both, and no such range is 0.05 eV wide. Within that stretch it comes nearest at 7.56 eV, where ε is −1.4 + 6.0i along a, −0.58 + 5.2i along b and 0.94 + 5.7i along c."]}, "run_times": {"this_property": ["r²SCAN+rVV10 single point with independent-particle optics (8 atoms, 288 k-points, 144-point k-mesh for the optics, 102 bands, k·p interpolation between the k-points): 80 s on 4 vCPUs (Intel Xeon)."]}}